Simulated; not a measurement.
{"formula": "ScNi5P2", "space_group": "Immm", "property": "electric field gradients and quadrupole couplings", "method": {"name": "r²SCAN", "program": "our DFT code", "known_error": "In our tests on 74 crystals, none a known magnet or with a U, 83 quadrupole couplings lay typically 10% from the measured ones, but small ones can be far off, and in four salts with nearly degenerate d orbitals Fe's Mössbauer splittings were mostly 1.6 to 3 times too large."}, "notes": ["The gradients are for atoms at rest. Vzz is the tensor's principal value of largest size. A coupling is the size of eQVzz/h, for the isotope's tabulated quadrupole moment Q (Stone, IAEA, INDC(NDS)-0833, 2021). A site's number counts its element's sites in the structure's order.", "The gradients are those of the magnetic state, whose order, uneven filling of the orbitals or slight distortion can give a site a gradient or an asymmetry that the structure's symmetry forbids. Where it makes a site's atoms differ, the largest is given. An NQR line leaves out the hyperfine field of that order, which would split it."], "caution": "Some of these results are doubtful; see the notes after them.", "values": {"sites": {"Sc": {"Vzz_1e21_V_per_m2": 1.25, "asymmetry": 0.81, "Vzz_axis": "along c", "isotope": "45Sc", "quadrupole_coupling_size_MHz": 6.66, "highest_NQR_line_MHz": 1.33}, "Ni1": {"Vzz_1e21_V_per_m2": 1.31, "asymmetry": 0.58, "isotope": "61Ni", "quadrupole_coupling_size_MHz": 5.14, "highest_NQR_line_MHz": 2.71}, "Ni2": {"Vzz_1e21_V_per_m2": -2.16, "asymmetry": 0.8, "isotope": "61Ni", "quadrupole_coupling_size_MHz": 8.48, "highest_NQR_line_MHz": 4.67}, "P": {"Vzz_1e21_V_per_m2": 2.25, "asymmetry": 0.23}}}, "structure": {"cell": {"a": 3.555, "b": 6.402, "c": 8.528}, "sites": [["Sc", "2a", 0, 0, 0], ["Ni", "2d", 0.5, 0, 0.5], ["Ni", "8l", 0, 0.1911, 0.3496], ["P", "4j", 0.5, 0, 0.2468]], "relaxed_in": "r²SCAN", "starting_structure": "a calculated one from the Alexandria database"}, "ground_state": {"method": "r²SCAN", "program": "our DFT code", "energy_above_hull_meV_per_atom": 38, "magnetic_order": "ferromagnetic", "kind_of_order_is_decided_in_this_method": false}, "notes_on_the_results": {"notes": ["The gradient at Ni1 and Ni2 is less sure than the known error says. In our repeats of gradients over 0.3 × 10²¹ V/m² that passed our other checks, our DFT code's and VASP's sizes differed by over a quarter at 17 of 48 sites of Ni and 12 of 44 of Ir, against 4% of all others.", "At Ni1, Ni2 and P, a coarser mesh of k-points may change the gradient by up to a quarter, or by 0.04 × 10²¹ V/m² where it is small.", "Where the asymmetry is near 1, Vzz's sign and axis say little.", "The remaining notes are on the crystal's structure and ground state.", "The magnetic order is undecided, since the lowest states are too close to rank with confidence. DFT often gives a metal weak moments that the real one lacks, so this one's may not be real."]}, "run_times": {"this_property": ["Our DFT code, r²SCAN single point with electric field gradients, 2 runs (8 atoms, spin-polarised): 64 s (2,160 k-points) and 2.0 min (4,320 k-points) on 16 vCPUs (AMD EPYC)."]}}